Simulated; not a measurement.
{"property": "migration barrier of a dopant or an impurity", "host": "ZnTe", "host_structure": "zinc-blende", "guest": "Cr", "defect": "interstitial Cr", "charge": 1, "unpaired_electrons": 5, "choice_of_charge": "A rough first look in r²SCAN tried the charges +3, +2, +1 and 0. This one was taken as the lowest of those over part of the gap. It needn't be the stable one at a given Fermi level.", "definition": "The highest point of the lowest path that was found on which the guest can travel without end in at least one direction, counted from the defect's lowest form (a form is a relaxed local minimum), at a fixed charge and spin. As for diffusion in equilibrium, the path needn't pass through that form, though a guest that starts there has to get out of it first. The guest may take a host atom's site while that atom stays beside it (within 3.3 Å for the lowest form, unless the path has a lower one, and about 4.7 Å on the way, or 0.3 Å more in the larger cell). It leaves out the energy to form the defect, and any trapping at others.", "method": "Plane-wave PAW DFT in our DFT code, on the host's r²SCAN lattice, with the supercell fixed and all atoms free. Forms were relaxed from many starts and joined by climbing-image elastic bands, in r²SCAN at 420 eV, in 64 sites with 2×2×2 k-points. The search then went on from its low forms and hops in 128 sites with one mean-value k-point. In all it took 49 relaxations and 10 bands in r²SCAN. r²SCAN's barrier is from single points on the deciding structures, at 520 eV with 2×2×2 k-points. HSE06's adds to each of those the change from r²SCAN to HSE06 in the 64-site cell, where both relaxed the forms and the bands. HSE06 had no search of its own. The number of unpaired electrons was held, and a path on which it changes could be lower. A charged cell has a uniform background, and no correction, which would nearly cancel in a barrier. There is no zero-point, thermal, spin–orbit or added dispersion term.", "known_errors": "Against measured barriers of interstitials, r²SCAN missed 13 in covalent semiconductors, mostly silicon, by 0.11 eV on average (at worst 0.75 too low); 5 of H, Li and He in TiO₂, SnO₂ and In₂O₃ by 0.42 eV on average (at worst 1.15 too low); and 10 loosely measured ones, most in nitrides, by 0.43 eV on average (at worst 1.15 too low). HSE06 did about as well. None was of a halogen or in HfO₂, ZrO₂ or Al₂O₃, and a measured barrier can include trapping or be along a harder direction. The search can miss a lower form or path. A second one, with other random starts and twice the effort, moved 3 of 97 barriers by over 0.1 eV. VASP, on the same structures, came within 0.02 eV of 18 r²SCAN barriers of closed-shell defects in hosts with a gap, on average, and 0.11 at worst.", "migration_barrier_eV": {"r2SCAN": 0.31, "HSE06": 0.36}, "r2SCAN_barrier_is_for_travel": "in all three dimensions", "directions": {"about": "These are r²SCAN's as relaxed, and those by extent count from form A. Directions and planes are in the conventional cell, and stand for their equivalents, which together may span more dimensions than one path does. All but the lowest had a lighter search, and so are upper bounds.", "r2SCAN_barriers_by_extent_of_travel_eV": {"in all three dimensions": 0.31}}, "path": {"about": "Structures and energies here are r²SCAN's as relaxed, before the final single points, and energies count from form A. A letter stands for all of a form's copies by symmetry, and a hop may be taken either way. Up to five of the lowest forms are listed, with those on the path. Other atoms than those named may lie well off their sites.", "forms": {"A": {"r2SCAN_energy_eV": 0.0, "is": "Cr between the sites. Nearest to the guest are 4 Zn at 2.77 to 2.78 Å and 6 Te at 3.06 to 3.08 Å."}, "B": {"r2SCAN_energy_eV": 0.1, "is": "Cr between the sites. Nearest to the guest are 4 Te at 2.76 Å and 6 Zn at 3.08 to 3.11 Å."}}, "hops": [{"hop": 1, "between": ["A", "B"], "largest_moves": "Cr by 2.6 Å", "r2SCAN_energies_along_it_eV": [0.0, 0.07, 0.21, 0.31, 0.18, 0.1], "is_the_highest": true}], "a_sequence_of_hops_that_repeats": [1, 1], "at_the_highest_saddle": "Nearest to the guest are 3 Te at 2.68 Å and 3 Zn at 2.71 to 2.72 Å."}, "r2SCAN_as_relaxed_by_sites_in_the_supercell_eV": {"64": 0.31, "128": 0.31, "64, for the larger cell's form and saddle": 0.31}, "structures": {"about": "The cells are the host's r²SCAN ones. The atoms are those within 4.5 Å of the guest, in Å from it, as r²SCAN relaxed them. The saddle needn't lie beside the lowest form.", "space_group": "F-43m (216)", "conventional_cell_ang": [[6.114, 0.0, 0.0], [0.0, 6.114, 0.0], [0.0, 0.0, 6.114]], "supercell_ang": [[0.0, 12.227, 12.227], [12.227, 0.0, 12.227], [12.227, 12.227, 0.0]], "lowest_form": ["Cr 0.00 0.00 0.00", "Zn 1.60 1.60 -1.60", "Zn 1.60 -1.60 1.61", "Zn -1.61 -1.60 -1.60", "Zn -1.60 1.60 1.60", "Te 3.06 0.00 0.00", "Te -0.01 0.00 -3.07", "Te -0.01 -3.07 0.01", "Te -0.01 3.07 0.00", "Te -0.01 0.00 3.07", "Te -3.08 0.00 0.00"], "highest_saddle": ["Cr 0.00 0.00 0.00", "Te 0.97 2.30 0.96", "Te 0.97 -0.96 -2.30", "Te -2.30 -0.97 0.97", "Zn -0.66 0.67 2.54", "Zn -0.66 -2.54 -0.67", "Zn 2.55 0.67 -0.67", "Te -2.11 2.11 -2.11", "Zn -3.73 0.63 -0.63", "Zn -0.62 3.74 -0.63", "Zn -0.62 0.63 -3.74", "Te 0.90 -0.90 3.97", "Te 0.90 -3.97 0.90", "Te 3.97 -0.90 0.90", "Zn 2.42 -2.42 2.42"]}, "warnings_in_any_run_including_those_set_aside": {"cutoff_below_recommended": "The cutoff of 420 eV is below the recommended 500 eV.", "unstable_start": "The SCF energy dropped by 0.358 eV from the starting state, which is more than expected.", "changed_orbitals": "An atom's p, d or f electrons moved to other orbitals or atoms between two SCF runs.", "neb_end_point": "The last end point is roughly 0.004 eV above its minimum, with a residual force of 0.039 eV/Å, so the barrier from this end point is underestimated."}, "run_times": ["a first look at one charge, with several r²SCAN relaxations side by side, in our DFT code (65 atoms): 3,898 s on 16 vCPUs (AMD EPYC).", "a stretch of the search, which is many r²SCAN relaxations and elastic bands, in our DFT code, 2 runs (65 to 129 atoms): 1,214 to 5,697 s each on 32 vCPUs (AMD EPYC).", "r²SCAN single point, in our DFT code, 2 runs (65 atoms): 294 to 598 s each on 16 vCPUs (AMD EPYC).", "r²SCAN single point, at the higher cutoff and on the finer mesh, in our DFT code, 3 runs (129 atoms): 432 to 533 s each on 16 vCPUs (AMD EPYC).", "relaxations in r²SCAN and then in HSE06, in our DFT code, 2 runs (65 atoms): 960 to 967 s each on 16 vCPUs (AMD EPYC).", "elastic bands in r²SCAN and then in HSE06, with their ends' relaxations, in our DFT code (65 atoms): 1,628 s on 32 vCPUs (AMD EPYC).", "HSE06 single point, in our DFT code (65 atoms): 727 s on 16 vCPUs (AMD EPYC)."]}